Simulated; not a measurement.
{"material": "amorphous Si₀.₉Hf₀.₁O₂ on 4H-SiC", "family": "amorphous insulators on GaN and silicon carbide", "design": {"channel": "4H-SiC", "host": "Si", "guest": "Hf", "share": 0.1, "nitrogen": 0}, "what": "one periodic stack of amorphous Si₀.₉Hf₀.₁O₂ and 4H-SiC(0001), with two interfaces", "formula": "Hf4C120H24O84Si152", "method": "Quenched from the melt with the learned potential PET-MAD, and partly relaxed in r²SCAN with the channel's inner planes held. The barriers use this stack's line-up, HSE06 edges for the channel, and dielectric-dependent PBE0 edges for the vibrating glass. The channel is two mirrored halves, whose backs are capped with hydrogen and face each other across a gap.", "check_against_measurements": {"summary": "Barriers for holes were compared with 18 photoemission values from three groups, mostly of simple oxides on GaN. A change of insulator within one group's values was 0.63 eV off, against 1.03 eV for predicting no change, but among the metal oxides alone it was hardly better than predicting no change. Barriers for electrons failed the same check (1.6 eV off, no better than no change), and oxynitrides, the interface's own dipole and the other properties are unchecked.", "properties": {"barrier for holes": {"bar": "missed, with an error in a change of 0.63 eV, where 0.5 was allowed and predicting no change gives 1.03", "least_change_taken_as_resolved": "0.65 eV"}}, "failed": {"barrier for electrons": "an error in a change of 1.63 eV, against a bar of 0.50 and 1.60 for predicting no change"}}, "known_limit": "Against 12 measured cases on GaN and SiC, ten of this method's conduction edges were within about 0.8 eV, as often high as low. MgO's was about 3 eV too low, and that of an oxide of Al and Ti 1.5 eV too high. So a change in the barrier for electrons between insulators was no better than predicting none.", "caveats": ["By our own rule, a cell is partly crystallised if its cations' strongest Bragg peak is over half a perfect crystal's. Glassy ones have 0.15 to 0.4 of it, and some lie between.", "The hybrid's gaps of these glasses can miss those of real films by about 2 eV either way. Silica's is 9.9 eV against a measured 8.9 (Afanas'ev and Stesmans, 2000), and MgO's barriers on GaN are 2.3 eV for holes and 0.1 for electrons, against a measured 1.2 and 2.8 (Supardan and colleagues, 2019)."], "against_photoemission": "This very pair wasn't compared. In the check's SiO₂ on 4H-SiC, the insulator's conduction edge over the channel's valence edge is 0.13 eV above one group's measured value, and the barrier for holes is 0.88 eV above one group's measured value. This design may miss by another amount.", "quench_ps": 13.8, "partly_crystallised": false, "strongest_bragg_peak_of_the_cations": 0.246, "barriers_ev": {"electrons": 2.521, "holes": 3.474}, "r2scan_gap_at_one_k_point_ev": 3.091, "largest_force_left_ev_angstrom": 0.039, "structure_from_learned_potential": {"lattice_angstrom": [[9.228, 5.328, 0.0], [-9.228, 5.328, 0.0], [0.0, 0.0, 46.35]], "sites_fractional": [["Si", 0.9911, 0.4964, 0.5919], ["Si", 0.1587, 0.8364, 0.5948], ["Si", 0.992, 0.0013, 0.5903], ["Si", 0.1569, 0.3313, 0.5895], ["Si", 0.3269, 0.659, 0.593], ["Si", 0.3182, 0.1701, 0.5937], ["Si", 0.4947, 0.5031, 0.5898], ["Si", 0.664, 0.8342, 0.5896], ["Si", 0.494, 0.9985, 0.5907], ["Si", 0.6572, 0.3277, 0.5912], ["Si", 0.8207, 0.6593, 0.5904], ["Si", 0.822, 0.1664, 0.5915], ["C", 0.1617, 0.6677, 0.5808], ["C", 0.3253, 0.002, 0.5802], ["C", 0.1583, 0.1656, 0.5762], ["C", 0.3254, 0.4972, 0.5768], ["C", 0.4918, 0.829, 0.5785], ["C", 0.4917, 0.3322, 0.5792], ["C", 0.6613, 0.6669, 0.576], ["C", 0.8278, 0.003, 0.5771], ["C", 0.6585, 0.1643, 0.5762], ["C", 0.8258, 0.4953, 0.5776], ["C", 0.9919, 0.8308, 0.5792], ["C", 0.9909, 0.3319, 0.5776], ["Si", 0.1662, 0.6674, 0.5381], ["Si", 0.3315, 0.0007, 0.538], ["Si", 0.1658, 0.1665, 0.5364], ["Si", 0.332, 0.4997, 0.5366], ["Si", 0.4982, 0.8321, 0.5372], ["Si", 0.4981, 0.3324, 0.5375], ["Si", 0.6661, 0.6668, 0.5362], ["Si", 0.8328, 0.0012, 0.5367], ["Si", 0.6657, 0.1664, 0.5364], ["Si", 0.832, 0.4987, 0.537], ["Si", 0.999, 0.8328, 0.5376], ["Si", 0.998, 0.3328, 0.5369], ["C", 0.1667, 0.5, 0.5235], ["C", 0.3333, 0.8333, 0.5235], ["C", 0.1667, 1.0, 0.5235], ["C", 0.3333, 0.3333, 0.5235], ["C", 0.5, 0.6667, 0.5235], ["C", 0.5, 0.1667, 0.5235], ["C", 0.6667, 0.5, 0.5235], ["C", 0.8333, 0.8333, 0.5235], ["C", 0.6667, 1.0, 0.5235], ["C", 0.8333, 0.3333, 0.5235], ["C", 0.0, 0.6667, 0.5235], ["C", 0.0, 0.1667, 0.5235], ["Si", 0.1667, 0.5, 0.4826], ["Si", 0.3333, 0.8333, 0.4826], ["Si", 0.1667, 1.0, 0.4826], ["Si", 0.3333, 0.3333, 0.4826], ["Si", 0.5, 0.6667, 0.4826], ["Si", 0.5, 0.1667, 0.4826], ["Si", 0.6667, 0.5, 0.4826], ["Si", 0.8333, 0.8333, 0.4826], ["Si", 0.6667, 1.0, 0.4826], ["Si", 0.8333, 0.3333, 0.4826], ["Si", 0.0, 0.6667, 0.4826], ["Si", 0.0, 0.1667, 0.4826], ["C", 0.1667, 0.6667, 0.469], ["C", 0.3333, 0.0, 0.469], ["C", 0.1667, 0.1667, 0.469], ["C", 0.3333, 0.5, 0.469], ["C", 0.5, 0.8333, 0.469], ["C", 0.5, 0.3333, 0.469], ["C", 0.6667, 0.6667, 0.469], ["C", 0.8333, 0.0, 0.469], ["C", 0.6667, 0.1667, 0.469], ["C", 0.8333, 0.5, 0.469], ["C", 0.0, 0.8333, 0.469], ["C", 0.0, 0.3333, 0.469], ["Si", 0.1667, 0.6667, 0.4283], ["Si", 0.3333, 0.0, 0.4283], ["Si", 0.1667, 0.1667, 0.4283], ["Si", 0.3333, 0.5, 0.4283], ["Si", 0.5, 0.8333, 0.4283], ["Si", 0.5, 0.3333, 0.4283], ["Si", 0.6667, 0.6667, 0.4283], ["Si", 0.8333, 0.0, 0.4283], ["Si", 0.6667, 0.1667, 0.4283], ["Si", 0.8333, 0.5, 0.4283], ["Si", 0.0, 0.8333, 0.4283], ["Si", 0.0, 0.3333, 0.4283], ["C", 1.0, 0.5, 0.4148], ["C", 0.1667, 0.8333, 0.4148], ["C", 0.0, 0.0, 0.4148], ["C", 0.1667, 0.3333, 0.4148], ["C", 0.3333, 0.6667, 0.4148], ["C", 0.3333, 0.1667, 0.4148], ["C", 0.5, 0.5, 0.4148], ["C", 0.6667, 0.8333, 0.4148], ["C", 0.5, 1.0, 0.4148], ["C", 0.6667, 0.3333, 0.4148], ["C", 0.8333, 0.6667, 0.4148], ["C", 0.8333, 0.1667, 0.4148], ["Si", 1.0, 0.5, 0.374], ["Si", 0.1667, 0.8333, 0.374], ["Si", 0.0, 0.0, 0.374], ["Si", 0.1667, 0.3333, 0.374], ["Si", 0.3333, 0.6667, 0.374], ["Si", 0.3333, 0.1667, 0.374], ["Si", 0.5, 0.5, 0.374], ["Si", 0.6667, 0.8333, 0.374], ["Si", 0.5, 1.0, 0.374], ["Si", 0.6667, 0.3333, 0.374], ["Si", 0.8333, 0.6667, 0.374], ["Si", 0.8333, 0.1667, 0.374], ["C", 0.1667, 0.6667, 0.3603], ["C", 0.3333, 0.0, 0.3603], ["C", 0.1667, 0.1667, 0.3603], ["C", 0.3333, 0.5, 0.3603], ["C", 0.5, 0.8333, 0.3603], ["C", 0.5, 0.3333, 0.3603], ["C", 0.6667, 0.6667, 0.3603], ["C", 0.8333, 0.0, 0.3603], ["C", 0.6667, 0.1667, 0.3603], ["C", 0.8333, 0.5, 0.3603], ["C", 0.0, 0.8333, 0.3603], ["C", 0.0, 0.3333, 0.3603], ["H", 0.1667, 0.6667, 0.3373], ["H", 0.3333, 0.0, 0.3373], ["H", 0.1667, 0.1667, 0.3373], ["H", 0.3333, 0.5, 0.3373], ["H", 0.5, 0.8333, 0.3373], ["H", 0.5, 0.3333, 0.3373], ["H", 0.6667, 0.6667, 0.3373], ["H", 0.8333, 0.0, 0.3373], ["H", 0.6667, 0.1667, 0.3373], ["H", 0.8333, 0.5, 0.3373], ["H", 0.0, 0.8333, 0.3373], ["H", 0.0, 0.3333, 0.3373], ["Si", 0.0073, 0.502, 0.9995], ["Si", 0.1722, 0.8412, 0.9987], ["Si", 0.0057, 0.0034, 0.0005], ["Si", 0.1718, 0.3354, 0.0017], ["Si", 0.3372, 0.6681, 0.9997], ["Si", 0.337, 0.1696, 1.0], ["Si", 0.5057, 0.5044, 0.0001], ["Si", 0.6733, 0.8329, 0.9995], ["Si", 0.5124, 0.009, 0.9978], ["Si", 0.6751, 0.3419, 0.0004], ["Si", 0.8408, 0.6723, 0.0016], ["Si", 0.838, 0.1677, 0.0003], ["C", 0.1712, 0.6722, 0.0124], ["C", 0.342, 0.0039, 0.0123], ["C", 0.1712, 0.1693, 0.0143], ["C", 0.3389, 0.5035, 0.0141], ["C", 0.5056, 0.8373, 0.0114], ["C", 0.5039, 0.3361, 0.0128], ["C", 0.6712, 0.6682, 0.0146], ["C", 0.8375, 0.001, 0.0132], ["C", 0.673, 0.1724, 0.0133], ["C", 0.8422, 0.505, 0.0135], ["C", 0.0068, 0.8382, 0.0141], ["C", 0.0033, 0.3346, 0.0139], ["Si", 0.1672, 0.668, 0.0538], ["Si", 0.3351, 0.0004, 0.0537], ["Si", 0.1673, 0.167, 0.0547], ["Si", 0.3346, 0.5008, 0.0546], ["Si", 0.5007, 0.8341, 0.0535], ["Si", 0.5003, 0.3336, 0.0541], ["Si", 0.6671, 0.667, 0.0547], ["Si", 0.8341, 0.9999, 0.0542], ["Si", 0.6673, 0.1675, 0.0542], ["Si", 0.8352, 0.5007, 0.0544], ["Si", 0.0014, 0.8342, 0.0545], ["Si", 0.0001, 0.3334, 0.0545], ["C", 0.1667, 0.5, 0.0678], ["C", 0.3333, 0.8333, 0.0678], ["C", 0.1667, 1.0, 0.0678], ["C", 0.3333, 0.3333, 0.0678], ["C", 0.5, 0.6667, 0.0678], ["C", 0.5, 0.1667, 0.0678], ["C", 0.6667, 0.5, 0.0678], ["C", 0.8333, 0.8333, 0.0678], ["C", 0.6667, 1.0, 0.0678], ["C", 0.8333, 0.3333, 0.0678], ["C", 0.0, 0.6667, 0.0678], ["C", 0.0, 0.1667, 0.0678], ["Si", 0.1667, 0.5, 0.1086], ["Si", 0.3333, 0.8333, 0.1086], ["Si", 0.1667, 1.0, 0.1086], ["Si", 0.3333, 0.3333, 0.1086], ["Si", 0.5, 0.6667, 0.1086], ["Si", 0.5, 0.1667, 0.1086], ["Si", 0.6667, 0.5, 0.1086], ["Si", 0.8333, 0.8333, 0.1086], ["Si", 0.6667, 1.0, 0.1086], ["Si", 0.8333, 0.3333, 0.1086], ["Si", 0.0, 0.6667, 0.1086], ["Si", 0.0, 0.1667, 0.1086], ["C", 0.1667, 0.6667, 0.1223], ["C", 0.3333, 0.0, 0.1223], ["C", 0.1667, 0.1667, 0.1223], ["C", 0.3333, 0.5, 0.1223], ["C", 0.5, 0.8333, 0.1223], ["C", 0.5, 0.3333, 0.1223], ["C", 0.6667, 0.6667, 0.1223], ["C", 0.8333, 0.0, 0.1223], ["C", 0.6667, 0.1667, 0.1223], ["C", 0.8333, 0.5, 0.1223], ["C", 0.0, 0.8333, 0.1223], ["C", 0.0, 0.3333, 0.1223], ["Si", 0.1667, 0.6667, 0.163], ["Si", 0.3333, 0.0, 0.163], ["Si", 0.1667, 0.1667, 0.163], ["Si", 0.3333, 0.5, 0.163], ["Si", 0.5, 0.8333, 0.163], ["Si", 0.5, 0.3333, 0.163], ["Si", 0.6667, 0.6667, 0.163], ["Si", 0.8333, 0.0, 0.163], ["Si", 0.6667, 0.1667, 0.163], ["Si", 0.8333, 0.5, 0.163], ["Si", 0.0, 0.8333, 0.163], ["Si", 0.0, 0.3333, 0.163], ["C", 1.0, 0.5, 0.1764], ["C", 0.1667, 0.8333, 0.1764], ["C", 0.0, 0.0, 0.1764], ["C", 0.1667, 0.3333, 0.1764], ["C", 0.3333, 0.6667, 0.1764], ["C", 0.3333, 0.1667, 0.1764], ["C", 0.5, 0.5, 0.1764], ["C", 0.6667, 0.8333, 0.1764], ["C", 0.5, 1.0, 0.1764], ["C", 0.6667, 0.3333, 0.1764], ["C", 0.8333, 0.6667, 0.1764], ["C", 0.8333, 0.1667, 0.1764], ["Si", 1.0, 0.5, 0.2173], ["Si", 0.1667, 0.8333, 0.2173], ["Si", 0.0, 0.0, 0.2173], ["Si", 0.1667, 0.3333, 0.2173], ["Si", 0.3333, 0.6667, 0.2173], ["Si", 0.3333, 0.1667, 0.2173], ["Si", 0.5, 0.5, 0.2173], ["Si", 0.6667, 0.8333, 0.2173], ["Si", 0.5, 1.0, 0.2173], ["Si", 0.6667, 0.3333, 0.2173], ["Si", 0.8333, 0.6667, 0.2173], ["Si", 0.8333, 0.1667, 0.2173], ["C", 0.1667, 0.6667, 0.2309], ["C", 0.3333, 0.0, 0.2309], ["C", 0.1667, 0.1667, 0.2309], ["C", 0.3333, 0.5, 0.2309], ["C", 0.5, 0.8333, 0.2309], ["C", 0.5, 0.3333, 0.2309], ["C", 0.6667, 0.6667, 0.2309], ["C", 0.8333, 0.0, 0.2309], ["C", 0.6667, 0.1667, 0.2309], ["C", 0.8333, 0.5, 0.2309], ["C", 0.0, 0.8333, 0.2309], ["C", 0.0, 0.3333, 0.2309], ["H", 0.1667, 0.6667, 0.254], ["H", 0.3333, 0.0, 0.254], ["H", 0.1667, 0.1667, 0.254], ["H", 0.3333, 0.5, 0.254], ["H", 0.5, 0.8333, 0.254], ["H", 0.5, 0.3333, 0.254], ["H", 0.6667, 0.6667, 0.254], ["H", 0.8333, 0.0, 0.254], ["H", 0.6667, 0.1667, 0.254], ["H", 0.8333, 0.5, 0.254], ["H", 0.0, 0.8333, 0.254], ["H", 0.0, 0.3333, 0.254], ["O", 0.7677, 0.5322, 0.9168], ["Si", 0.4615, 0.1224, 0.6912], ["O", 0.846, 0.3699, 0.6793], ["Si", 0.2597, 0.4242, 0.8935], ["O", 0.3501, 0.9475, 0.7778], ["O", 0.06, 0.1686, 0.6726], ["O", 0.0023, 0.7435, 0.8604], ["O", 0.1329, 0.6894, 0.7784], ["O", 0.0924, 0.8899, 0.6893], ["O", 0.0818, 0.0107, 0.8593], ["O", 0.9814, 0.4817, 0.6269], ["O", 0.2851, 0.9532, 0.8447], ["O", 0.684, 0.9824, 0.8109], ["O", 0.5289, 0.2967, 0.9205], ["Si", 0.1991, 0.6629, 0.6974], ["O", 0.3912, 0.1803, 0.875], ["O", 0.6588, 0.7979, 0.7225], ["Si", 0.4209, 0.5754, 0.648], ["O", 0.6822, 0.8423, 0.6239], ["Hf", 0.4688, 0.652, 0.7366], ["O", 0.284, 0.535, 0.8683], ["O", 0.2654, 0.7898, 0.6738], ["O", 0.7419, 0.9804, 0.8648], ["O", 0.7278, 0.7639, 0.8997], ["O", 0.0961, 0.4311, 0.7867], ["Si", 0.3717, 0.6215, 0.84], ["Si", 0.0936, 0.0825, 0.8907], ["O", 0.0934, 0.8811, 0.8072], ["O", 0.8266, 0.3943, 0.7814], ["Si", 0.2147, 0.6027, 0.7884], ["O", 0.5137, 0.0112, 0.6257], ["O", 0.8286, 0.1533, 0.965], ["Si", 0.6967, 0.8358, 0.6582], ["O", 0.5195, 0.5159, 0.9647], ["O", 0.5323, 0.7158, 0.6672], ["O", 0.3371, 0.05, 0.667], ["Si", 0.6947, 0.1001, 0.9423], ["O", 0.6162, 0.4355, 0.8676], ["O", 0.16, 0.2544, 0.8865], ["Si", 0.4883, 0.4271, 0.6913], ["O", 0.4171, 0.438, 0.9001], ["O", 0.367, 0.442, 0.6711], ["O", 0.7682, 0.9944, 0.6714], ["O", 0.026, 0.0079, 0.9652], ["O", 0.5562, 0.0669, 0.8495], ["O", 0.1279, 0.9053, 0.7494], ["Si", 0.8191, 0.863, 0.7351], ["Si", 0.0461, 0.8091, 0.7208], ["Hf", 0.7961, 0.6443, 0.873], ["O", 0.7233, 0.3538, 0.7287], ["O", 0.7892, 0.6264, 0.6244], ["Hf", 0.5719, 0.4597, 0.8192], ["O", 0.8458, 0.1781, 0.7094], ["O", 0.9806, 0.4043, 0.7364], ["O", 0.8083, 0.7831, 0.6678], ["O", 0.1734, 0.3499, 0.9665], ["O", 0.1143, 0.5195, 0.6775], ["O", 0.8709, 0.1781, 0.774], ["Si", 0.4301, 0.1121, 0.8466], ["O", 0.4395, 0.0329, 0.7213], ["Si", 0.972, 0.4982, 0.6609], ["O", 0.3155, 0.6404, 0.9645], ["Si", 0.4823, 0.0394, 0.7555], ["Si", 0.1258, 0.1745, 0.6405], ["O", 0.4967, 0.7848, 0.8479], ["Si", 0.2015, 0.8909, 0.664], ["O", 0.1718, 0.8704, 0.9633], ["O", 0.4797, 0.4871, 0.7226], ["O", 0.6762, 0.9767, 0.9195], ["O", 0.4984, 0.5236, 0.6243], ["O", 0.6915, 0.3656, 0.9658], ["O", 0.8768, 0.7483, 0.7298], ["Si", 0.945, 0.3515, 0.7699], ["Si", 0.112, 0.8914, 0.8426], ["O", 0.8408, 0.6791, 0.9665], ["Si", 0.7664, 0.9394, 0.8966], ["Si", 0.8478, 0.3293, 0.713], ["Si", 0.6826, 0.3629, 0.763], ["O", 0.9344, 0.0277, 0.9041], ["O", 0.1887, 0.475, 0.9185], ["Si", 0.6935, 0.3666, 0.9311], ["O", 0.031, 0.4954, 0.964], ["O", 0.6054, 0.1426, 0.6744], ["Si", 0.6459, 0.1577, 0.6405], ["O", 0.8011, 0.9074, 0.7682], ["O", 0.6306, 0.4676, 0.7776], ["O", 0.3283, 0.6304, 0.6283], ["O", 0.1433, 0.3198, 0.6248], ["O", 0.0894, 0.6833, 0.7186], ["O", 0.254, 0.6408, 0.8219], ["O", 0.5986, 0.9821, 0.7582], ["Si", 0.1703, 0.0153, 0.9506], ["O", 0.551, 0.2003, 0.7677], ["O", 0.1506, 0.8514, 0.6302], ["Si", 0.6132, 0.9539, 0.8425], ["Si", 0.7399, 0.0141, 0.7779], ["O", 0.4755, 0.2409, 0.8234], ["Si", 0.7893, 0.6292, 0.6592], ["Si", 0.1753, 0.4912, 0.9523], ["O", 0.645, 0.5073, 0.6749], ["Si", 0.1736, 0.8578, 0.7791], ["O", 0.9363, 0.6274, 0.6669], ["O", 0.4566, 0.267, 0.6979], ["O", 0.9999, 0.0245, 0.6254], ["O", 0.6477, 0.3013, 0.6265], ["O", 0.363, 0.6384, 0.7724], ["O", 0.3272, 0.6599, 0.7135], ["Hf", 0.6853, 0.6617, 0.9426], ["O", 0.2778, 0.1801, 0.6283], ["O", 0.4321, 0.5251, 0.8245], ["O", 0.7387, 0.2459, 0.9229], ["O", 0.5458, 0.0326, 0.9623], ["Si", 0.4845, 0.3357, 0.8902], ["O", 0.9359, 0.0039, 0.7171], ["O", 0.3136, 0.1541, 0.9648], ["O", 0.169, 0.0336, 0.916], ["Si", 0.9083, 0.0907, 0.6918], ["O", 0.6807, 0.8193, 0.9644], ["O", 0.7358, 0.6458, 0.8345], ["O", 0.7961, 0.1694, 0.6269]]}, "structure_after_r2scan": {"lattice_angstrom": [[9.228, 5.328, 0.0], [-9.228, 5.328, 0.0], [0.0, 0.0, 46.35]], "sites_fractional": [["Si", 0.9927, 0.4957, 0.5918], ["Si", 0.1613, 0.8358, 0.5948], ["Si", 0.9934, 0.0008, 0.5903], ["Si", 0.1586, 0.3309, 0.5895], ["Si", 0.3293, 0.6585, 0.5931], ["Si", 0.3202, 0.169, 0.5933], ["Si", 0.4966, 0.5022, 0.5897], ["Si", 0.6659, 0.8334, 0.5897], ["Si", 0.4956, 0.9982, 0.5907], ["Si", 0.6591, 0.3277, 0.591], ["Si", 0.8228, 0.6587, 0.5905], ["Si", 0.8235, 0.1655, 0.5913], ["C", 0.1635, 0.6671, 0.581], ["C", 0.327, 0.0012, 0.5801], ["C", 0.1597, 0.1652, 0.5761], ["C", 0.3272, 0.4966, 0.5769], ["C", 0.4938, 0.8289, 0.5787], ["C", 0.4934, 0.3317, 0.5791], ["C", 0.6632, 0.6664, 0.5762], ["C", 0.829, 0.0019, 0.5771], ["C", 0.6598, 0.1639, 0.5762], ["C", 0.8277, 0.4951, 0.5775], ["C", 0.9938, 0.8304, 0.5795], ["C", 0.9927, 0.3315, 0.5776], ["Si", 0.1665, 0.6672, 0.5382], ["Si", 0.3318, 0.0005, 0.538], ["Si", 0.1659, 0.1665, 0.5364], ["Si", 0.3322, 0.4995, 0.5367], ["Si", 0.4985, 0.832, 0.5373], ["Si", 0.4984, 0.3323, 0.5375], ["Si", 0.6663, 0.6667, 0.5363], ["Si", 0.8329, 0.001, 0.5367], ["Si", 0.6659, 0.1663, 0.5364], ["Si", 0.8323, 0.4985, 0.537], ["Si", 0.9993, 0.8327, 0.5377], ["Si", 0.9982, 0.3326, 0.5369], ["C", 0.1667, 0.5, 0.5235], ["C", 0.3333, 0.8333, 0.5235], ["C", 0.1667, 1.0, 0.5235], ["C", 0.3333, 0.3333, 0.5235], ["C", 0.5, 0.6667, 0.5235], ["C", 0.5, 0.1667, 0.5235], ["C", 0.6667, 0.5, 0.5235], ["C", 0.8333, 0.8333, 0.5235], ["C", 0.6667, 1.0, 0.5235], ["C", 0.8333, 0.3333, 0.5235], ["C", 0.0, 0.6667, 0.5235], ["C", 0.0, 0.1667, 0.5235], ["Si", 0.1667, 0.5, 0.4826], ["Si", 0.3333, 0.8333, 0.4826], ["Si", 0.1667, 1.0, 0.4826], ["Si", 0.3333, 0.3333, 0.4826], ["Si", 0.5, 0.6667, 0.4826], ["Si", 0.5, 0.1667, 0.4826], ["Si", 0.6667, 0.5, 0.4826], ["Si", 0.8333, 0.8333, 0.4826], ["Si", 0.6667, 1.0, 0.4826], ["Si", 0.8333, 0.3333, 0.4826], ["Si", 0.0, 0.6667, 0.4826], ["Si", 0.0, 0.1667, 0.4826], ["C", 0.1667, 0.6667, 0.469], ["C", 0.3333, 0.0, 0.469], ["C", 0.1667, 0.1667, 0.469], ["C", 0.3333, 0.5, 0.469], ["C", 0.5, 0.8333, 0.469], ["C", 0.5, 0.3333, 0.469], ["C", 0.6667, 0.6667, 0.469], ["C", 0.8333, 0.0, 0.469], ["C", 0.6667, 0.1667, 0.469], ["C", 0.8333, 0.5, 0.469], ["C", 0.0, 0.8333, 0.469], ["C", 0.0, 0.3333, 0.469], ["Si", 0.1667, 0.6667, 0.4283], ["Si", 0.3333, 0.0, 0.4283], ["Si", 0.1667, 0.1667, 0.4283], ["Si", 0.3333, 0.5, 0.4283], ["Si", 0.5, 0.8333, 0.4283], ["Si", 0.5, 0.3333, 0.4283], ["Si", 0.6667, 0.6667, 0.4283], ["Si", 0.8333, 0.0, 0.4283], ["Si", 0.6667, 0.1667, 0.4283], ["Si", 0.8333, 0.5, 0.4283], ["Si", 0.0, 0.8333, 0.4283], ["Si", 0.0, 0.3333, 0.4283], ["C", 1.0, 0.5, 0.4148], ["C", 0.1667, 0.8333, 0.4148], ["C", 0.0, 0.0, 0.4148], ["C", 0.1667, 0.3333, 0.4148], ["C", 0.3333, 0.6667, 0.4148], ["C", 0.3333, 0.1667, 0.4148], ["C", 0.5, 0.5, 0.4148], ["C", 0.6667, 0.8333, 0.4148], ["C", 0.5, 1.0, 0.4148], ["C", 0.6667, 0.3333, 0.4148], ["C", 0.8333, 0.6667, 0.4148], ["C", 0.8333, 0.1667, 0.4148], ["Si", 1.0, 0.5, 0.374], ["Si", 0.1667, 0.8333, 0.374], ["Si", 0.0, 0.0, 0.374], ["Si", 0.1667, 0.3333, 0.374], ["Si", 0.3333, 0.6667, 0.374], ["Si", 0.3333, 0.1667, 0.374], ["Si", 0.5, 0.5, 0.374], ["Si", 0.6667, 0.8333, 0.374], ["Si", 0.5, 1.0, 0.374], ["Si", 0.6667, 0.3333, 0.374], ["Si", 0.8333, 0.6667, 0.374], ["Si", 0.8333, 0.1667, 0.374], ["C", 0.1667, 0.6667, 0.3603], ["C", 0.3333, 0.0, 0.3603], ["C", 0.1667, 0.1667, 0.3603], ["C", 0.3333, 0.5, 0.3603], ["C", 0.5, 0.8333, 0.3603], ["C", 0.5, 0.3333, 0.3603], ["C", 0.6667, 0.6667, 0.3603], ["C", 0.8333, 0.0, 0.3603], ["C", 0.6667, 0.1667, 0.3603], ["C", 0.8333, 0.5, 0.3603], ["C", 0.0, 0.8333, 0.3603], ["C", 0.0, 0.3333, 0.3603], ["H", 0.1667, 0.6667, 0.3373], ["H", 0.3333, 0.0, 0.3373], ["H", 0.1667, 0.1667, 0.3373], ["H", 0.3333, 0.5, 0.3373], ["H", 0.5, 0.8333, 0.3373], ["H", 0.5, 0.3333, 0.3373], ["H", 0.6667, 0.6667, 0.3373], ["H", 0.8333, 0.0, 0.3373], ["H", 0.6667, 0.1667, 0.3373], ["H", 0.8333, 0.5, 0.3373], ["H", 0.0, 0.8333, 0.3373], ["H", 0.0, 0.3333, 0.3373], ["Si", 0.0073, 0.4997, 0.9993], ["Si", 0.1721, 0.8385, 0.9989], ["Si", 0.0059, 0.0013, 0.0004], ["Si", 0.1715, 0.3331, 0.0018], ["Si", 0.3368, 0.6655, 0.9995], ["Si", 0.3369, 0.1671, 0.0], ["Si", 0.5054, 0.5015, 0.0001], ["Si", 0.6728, 0.8303, 0.9995], ["Si", 0.5124, 0.0064, 0.9978], ["Si", 0.6753, 0.339, 0.0006], ["Si", 0.8407, 0.6701, 0.0016], ["Si", 0.838, 0.1655, 0.0003], ["C", 0.1712, 0.6702, 0.0124], ["C", 0.3422, 0.0018, 0.0124], ["C", 0.1712, 0.1676, 0.0142], ["C", 0.339, 0.5015, 0.0141], ["C", 0.5051, 0.8348, 0.0113], ["C", 0.5042, 0.3337, 0.0127], ["C", 0.6711, 0.6661, 0.0146], ["C", 0.8376, 0.999, 0.0131], ["C", 0.6731, 0.1703, 0.0134], ["C", 0.8423, 0.5031, 0.0135], ["C", 0.0065, 0.8361, 0.0141], ["C", 0.003, 0.3325, 0.0139], ["Si", 0.1671, 0.6676, 0.0538], ["Si", 0.3353, 0.0, 0.0537], ["Si", 0.1672, 0.1667, 0.0546], ["Si", 0.3347, 0.5005, 0.0545], ["Si", 0.5005, 0.8335, 0.0534], ["Si", 0.5002, 0.3331, 0.054], ["Si", 0.6671, 0.6665, 0.0546], ["Si", 0.8341, 0.9994, 0.0541], ["Si", 0.6673, 0.1671, 0.0541], ["Si", 0.8355, 0.5005, 0.0543], ["Si", 0.0012, 0.8338, 0.0545], ["Si", 0.9998, 0.333, 0.0544], ["C", 0.1667, 0.5, 0.0678], ["C", 0.3333, 0.8333, 0.0678], ["C", 0.1667, 1.0, 0.0678], ["C", 0.3333, 0.3333, 0.0678], ["C", 0.5, 0.6667, 0.0678], ["C", 0.5, 0.1667, 0.0678], ["C", 0.6667, 0.5, 0.0678], ["C", 0.8333, 0.8333, 0.0678], ["C", 0.6667, 1.0, 0.0678], ["C", 0.8333, 0.3333, 0.0678], ["C", 0.0, 0.6667, 0.0678], ["C", 0.0, 0.1667, 0.0678], ["Si", 0.1667, 0.5, 0.1086], ["Si", 0.3333, 0.8333, 0.1086], ["Si", 0.1667, 1.0, 0.1086], ["Si", 0.3333, 0.3333, 0.1086], ["Si", 0.5, 0.6667, 0.1086], ["Si", 0.5, 0.1667, 0.1086], ["Si", 0.6667, 0.5, 0.1086], ["Si", 0.8333, 0.8333, 0.1086], ["Si", 0.6667, 1.0, 0.1086], ["Si", 0.8333, 0.3333, 0.1086], ["Si", 0.0, 0.6667, 0.1086], ["Si", 0.0, 0.1667, 0.1086], ["C", 0.1667, 0.6667, 0.1223], ["C", 0.3333, 0.0, 0.1223], ["C", 0.1667, 0.1667, 0.1223], ["C", 0.3333, 0.5, 0.1223], ["C", 0.5, 0.8333, 0.1223], ["C", 0.5, 0.3333, 0.1223], ["C", 0.6667, 0.6667, 0.1223], ["C", 0.8333, 0.0, 0.1223], ["C", 0.6667, 0.1667, 0.1223], ["C", 0.8333, 0.5, 0.1223], ["C", 0.0, 0.8333, 0.1223], ["C", 0.0, 0.3333, 0.1223], ["Si", 0.1667, 0.6667, 0.163], ["Si", 0.3333, 0.0, 0.163], ["Si", 0.1667, 0.1667, 0.163], ["Si", 0.3333, 0.5, 0.163], ["Si", 0.5, 0.8333, 0.163], ["Si", 0.5, 0.3333, 0.163], ["Si", 0.6667, 0.6667, 0.163], ["Si", 0.8333, 0.0, 0.163], ["Si", 0.6667, 0.1667, 0.163], ["Si", 0.8333, 0.5, 0.163], ["Si", 0.0, 0.8333, 0.163], ["Si", 0.0, 0.3333, 0.163], ["C", 1.0, 0.5, 0.1764], ["C", 0.1667, 0.8333, 0.1764], ["C", 0.0, 0.0, 0.1764], ["C", 0.1667, 0.3333, 0.1764], ["C", 0.3333, 0.6667, 0.1764], ["C", 0.3333, 0.1667, 0.1764], ["C", 0.5, 0.5, 0.1764], ["C", 0.6667, 0.8333, 0.1764], ["C", 0.5, 1.0, 0.1764], ["C", 0.6667, 0.3333, 0.1764], ["C", 0.8333, 0.6667, 0.1764], ["C", 0.8333, 0.1667, 0.1764], ["Si", 1.0, 0.5, 0.2173], ["Si", 0.1667, 0.8333, 0.2173], ["Si", 0.0, 0.0, 0.2173], ["Si", 0.1667, 0.3333, 0.2173], ["Si", 0.3333, 0.6667, 0.2173], ["Si", 0.3333, 0.1667, 0.2173], ["Si", 0.5, 0.5, 0.2173], ["Si", 0.6667, 0.8333, 0.2173], ["Si", 0.5, 1.0, 0.2173], ["Si", 0.6667, 0.3333, 0.2173], ["Si", 0.8333, 0.6667, 0.2173], ["Si", 0.8333, 0.1667, 0.2173], ["C", 0.1667, 0.6667, 0.2309], ["C", 0.3333, 0.0, 0.2309], ["C", 0.1667, 0.1667, 0.2309], ["C", 0.3333, 0.5, 0.2309], ["C", 0.5, 0.8333, 0.2309], ["C", 0.5, 0.3333, 0.2309], ["C", 0.6667, 0.6667, 0.2309], ["C", 0.8333, 0.0, 0.2309], ["C", 0.6667, 0.1667, 0.2309], ["C", 0.8333, 0.5, 0.2309], ["C", 0.0, 0.8333, 0.2309], ["C", 0.0, 0.3333, 0.2309], ["H", 0.1667, 0.6667, 0.254], ["H", 0.3333, 0.0, 0.254], ["H", 0.1667, 0.1667, 0.254], ["H", 0.3333, 0.5, 0.254], ["H", 0.5, 0.8333, 0.254], ["H", 0.5, 0.3333, 0.254], ["H", 0.6667, 0.6667, 0.254], ["H", 0.8333, 0.0, 0.254], ["H", 0.6667, 0.1667, 0.254], ["H", 0.8333, 0.5, 0.254], ["H", 0.0, 0.8333, 0.254], ["H", 0.0, 0.3333, 0.254], ["O", 0.7712, 0.525, 0.9168], ["Si", 0.4699, 0.1248, 0.6917], ["O", 0.8611, 0.3679, 0.6801], ["Si", 0.2607, 0.4144, 0.8934], ["O", 0.3575, 0.9422, 0.7774], ["O", 0.0663, 0.1676, 0.6728], ["O", 0.006, 0.7346, 0.8609], ["O", 0.1444, 0.6809, 0.7778], ["O", 0.0997, 0.8856, 0.6895], ["O", 0.0897, 0.003, 0.859], ["O", 0.982, 0.4791, 0.6268], ["O", 0.29, 0.9402, 0.8456], ["O", 0.6886, 0.9723, 0.8106], ["O", 0.5308, 0.291, 0.9213], ["Si", 0.2094, 0.6632, 0.6968], ["O", 0.397, 0.1682, 0.8757], ["O", 0.6697, 0.7971, 0.7211], ["Si", 0.4245, 0.5734, 0.648], ["O", 0.6858, 0.841, 0.624], ["Hf", 0.4802, 0.6569, 0.7366], ["O", 0.2859, 0.5264, 0.8684], ["O", 0.2798, 0.7959, 0.6746], ["O", 0.7486, 0.9733, 0.8646], ["O", 0.7286, 0.7556, 0.8993], ["O", 0.1091, 0.4211, 0.7866], ["Si", 0.3766, 0.6117, 0.8403], ["Si", 0.0975, 0.074, 0.8904], ["O", 0.1019, 0.87, 0.8074], ["O", 0.8441, 0.3927, 0.7821], ["Si", 0.2249, 0.594, 0.7884], ["O", 0.5151, 0.0117, 0.6258], ["O", 0.8293, 0.1498, 0.9651], ["Si", 0.7012, 0.8334, 0.6583], ["O", 0.5201, 0.5109, 0.9646], ["O", 0.537, 0.7131, 0.6673], ["O", 0.3436, 0.0532, 0.6679], ["Si", 0.6959, 0.094, 0.9424], ["O", 0.6196, 0.4239, 0.8679], ["O", 0.1595, 0.2454, 0.8858], ["Si", 0.4943, 0.4273, 0.6917], ["O", 0.4172, 0.4257, 0.8994], ["O", 0.3722, 0.4403, 0.6714], ["O", 0.774, 0.9918, 0.6716], ["O", 0.0275, 0.0045, 0.965], ["O", 0.5612, 0.0552, 0.8498], ["O", 0.1328, 0.895, 0.7496], ["Si", 0.8278, 0.8585, 0.7343], ["Si", 0.0526, 0.8023, 0.7206], ["Hf", 0.8, 0.634, 0.8736], ["O", 0.7351, 0.3498, 0.7297], ["O", 0.7934, 0.6235, 0.6245], ["Hf", 0.5747, 0.4467, 0.8201], ["O", 0.8509, 0.1714, 0.7101], ["O", 0.9932, 0.3982, 0.7365], ["O", 0.8133, 0.7807, 0.6676], ["O", 0.1727, 0.3463, 0.9666], ["O", 0.1278, 0.5245, 0.6757], ["O", 0.8751, 0.1691, 0.7738], ["Si", 0.4345, 0.0995, 0.8472], ["O", 0.4514, 0.0352, 0.7217], ["Si", 0.9795, 0.4973, 0.6608], ["O", 0.3152, 0.6368, 0.9643], ["Si", 0.4925, 0.0324, 0.7557], ["Si", 0.1298, 0.1737, 0.6403], ["O", 0.5044, 0.7742, 0.8479], ["Si", 0.2112, 0.8925, 0.6641], ["O", 0.1723, 0.8659, 0.9634], ["O", 0.4888, 0.4915, 0.7228], ["O", 0.6822, 0.972, 0.9195], ["O", 0.5013, 0.5212, 0.6244], ["O", 0.695, 0.3607, 0.966], ["O", 0.8833, 0.7423, 0.7292], ["Si", 0.957, 0.3438, 0.77], ["Si", 0.1177, 0.8808, 0.8428], ["O", 0.8404, 0.6758, 0.9664], ["Si", 0.77, 0.9315, 0.8966], ["Si", 0.8584, 0.325, 0.7136], ["Si", 0.6972, 0.3558, 0.7643], ["O", 0.9383, 0.0168, 0.9038], ["O", 0.1922, 0.4679, 0.9185], ["Si", 0.6963, 0.3607, 0.9314], ["O", 0.0321, 0.4925, 0.9637], ["O", 0.6129, 0.147, 0.6744], ["Si", 0.6488, 0.1578, 0.6402], ["O", 0.8081, 0.8988, 0.7677], ["O", 0.6385, 0.4545, 0.779], ["O", 0.3335, 0.6301, 0.6283], ["O", 0.1462, 0.3187, 0.625], ["O", 0.0947, 0.676, 0.7179], ["O", 0.2604, 0.6323, 0.822], ["O", 0.6015, 0.965, 0.7579], ["Si", 0.1718, 0.0108, 0.9508], ["O", 0.5738, 0.1901, 0.7696], ["O", 0.1581, 0.8509, 0.6306], ["Si", 0.6192, 0.9438, 0.8424], ["Si", 0.7454, 0.0041, 0.7777], ["O", 0.4785, 0.2276, 0.824], ["Si", 0.7941, 0.6265, 0.6591], ["Si", 0.1759, 0.4872, 0.9522], ["O", 0.6503, 0.5047, 0.675], ["Si", 0.1814, 0.8482, 0.779], ["O", 0.9396, 0.623, 0.6674], ["O", 0.464, 0.2682, 0.6994], ["O", 0.0022, 0.0251, 0.6254], ["O", 0.6504, 0.3011, 0.6264], ["O", 0.3755, 0.633, 0.773], ["O", 0.3341, 0.6584, 0.714], ["Hf", 0.6846, 0.6571, 0.9428], ["O", 0.2805, 0.1782, 0.6281], ["O", 0.4355, 0.513, 0.8253], ["O", 0.739, 0.2388, 0.9227], ["O", 0.547, 0.0273, 0.9622], ["Si", 0.4877, 0.3249, 0.8905], ["O", 0.9456, 0.0005, 0.7169], ["O", 0.3139, 0.1502, 0.9649], ["O", 0.1733, 0.0279, 0.9161], ["Si", 0.915, 0.087, 0.6918], ["O", 0.6786, 0.8131, 0.9644], ["O", 0.7403, 0.6327, 0.835], ["O", 0.7976, 0.1673, 0.6268]]}, "definitions": "The barrier for holes is the channel's valence edge less the insulator's, and that for electrons is the insulator's conduction edge less the channel's. By our own rule, the glass's valence edge passes over one filled level for every 20 anions, which in oxides usually puts it 0.2 to 0.7 eV under the highest, and with nitrogen can put it further. Its conduction edge passes over up to as many empty levels that are spread over fewer than ten atoms.", "run_times": ["r²SCAN and HSE06 on the channel's crystal (8 atoms): 8 s on 16 vCPUs (Intel Xeon).", "melt, quench and vibrations of the glass with PET-MAD, 6 runs (114 atoms): 2,569 to 2,647 s each on 4 vCPUs (AMD EPYC).", "r²SCAN relaxation of the glass in the DFT code, 6 runs (114 atoms): 123 to 323 s each on 16 vCPUs (AMD EPYC, Intel Xeon).", "levels of the glass in the DFT code, once with HSE06 and twice with dielectric-dependent PBE0, 6 runs (114 atoms): 223 to 369 s each on 16 vCPUs (AMD EPYC, Intel Xeon).", "melt and quench of the insulator on the channel with PET-MAD, 10 runs (288 atoms): 881 to 2,048 s each on 16 vCPUs (AMD EPYC, Intel Xeon).", "r²SCAN relaxation of the stack in the DFT code, 10 runs (384 atoms): 214 to 573 s each on 16 vCPUs (AMD EPYC, Intel Xeon)."]}